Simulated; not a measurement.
{"formula": "Ti2MnNiPt2Al2", "space_group": "P-4m2", "property": "Bader charges", "method": {"name": "r²SCAN, with Bader's analysis of the density", "program": "our DFT code", "known_error": "In our tests on over 100 crystals, our DFT code's and VASP's mean charges of an element differed by 0.01 e in the median, and by about 0.3 e at most, in perchlorates, where our DFT code's match a calculation with all the electrons."}, "notes": ["A Bader charge is not an oxidation state: in a salt it's usually smaller, and in an alloy it also counts how the atoms share the space.", "Our own script averages the atoms' charges, and gives any maximum of the density on a bond between two like atoms of a non-metal or metalloid to those atoms.", "Electrons between the atoms, as in an electride, count as an atom's unless the density has a maximum there.", "The values leave out spin–orbit coupling."], "values": {"mean_charges_e": {"Ti": 1.49, "Mn": -0.49, "Ni": -0.83, "Pt": -2.7, "Al": 1.87}, "mean_basin_volumes_Å3": {"Ti": 9.1, "Mn": 14.6, "Ni": 14.8, "Pt": 25.2, "Al": 6.1}}, "structure": {"cell": {"a": 4.26, "c": 6.059}, "sites": [["Ti", "2g", 0, 0.5, 0.2499], ["Mn", "1a", 0, 0, 0], ["Ni", "1c", 0.5, 0.5, 0.5], ["Pt", "1b", 0.5, 0.5, 0], ["Pt", "1d", 0, 0, 0.5], ["Al", "2g", 0, 0.5, 0.7476]], "relaxed_in": "r²SCAN", "starting_structure": "a calculated one from the Open Quantum Materials Database"}, "ground_state": {"method": "r²SCAN", "program": "our DFT code", "energy_above_hull_meV_per_atom": 41, "magnetic_order": "none"}, "run_times": {"this_property": ["Our DFT code, r²SCAN single point with Bader charges (8 atoms, 768 k-points): 43 s on 4 vCPUs (AMD EPYC)."]}}